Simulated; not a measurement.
{"material": "amorphous Ga₁₃Se₈₇", "nominal_atomic_percent": {"Ga": 13.0, "Se": 87.0}, "how_its_cells_were_made": "A learned potential (a NEP) cooled 6 melts of about 100 atoms (starting temperature 1200 K) at 0.7 K/ps, under 0.3 GPa, and another, PET-MAD, annealed them. VASP, in r²SCAN+rVV10 without spin, then relaxed each glass's atoms and volume at 0 K. The melts were cooled under a load, which was chosen to bring six trial glasses near their measured densities. So fast a quench leaves more disorder than a real glass has, and the composition may really crystallise or unmix.", "cell": "Number 6 of 6. One cell's values scatter about the glass's.", "atoms_in_the_cell": {"Ga": 12, "Se": 85}, "structure": {"method": "A learned potential's quench, last relaxed in r²SCAN+rVV10 by our DFT code.", "cubic_cell_side_angstrom": 14.289, "positions_angstrom": {"Ga": [[9.31, 7.35, 6.78], [7.1, 9.66, 5.38], [8.87, 13.82, 1.31], [6.15, 12.49, 13.16], [7.37, 10.19, 11.25], [5.35, 6.59, 6.0], [5.56, 1.56, 0.25], [10.12, 0.68, 4.9], [7.29, 4.95, 4.18], [8.67, 3.07, 1.69], [6.11, 8.85, 8.44], [4.01, 4.27, 3.83]], "Se": [[10.32, 0.38, 13.86], [6.42, 13.67, 0.94], [7.54, 5.59, 9.97], [13.86, 8.71, 2.7], [3.24, 8.68, 1.61], [3.71, 1.52, 1.79], [12.15, 0.07, 3.69], [10.25, 7.46, 0.79], [7.58, 5.66, 6.53], [5.47, 12.44, 6.36], [10.19, 12.1, 12.19], [1.45, 8.81, 7.53], [1.77, 11.14, 4.7], [8.29, 9.5, 7.49], [13.17, 4.01, 5.28], [13.44, 8.26, 7.86], [8.69, 2.31, 11.44], [13.76, 12.91, 0.14], [5.93, 2.97, 4.4], [1.58, 0.62, 5.12], [3.54, 7.27, 14.01], [3.51, 4.5, 11.66], [0.06, 2.85, 2.19], [6.94, 3.45, 0.14], [12.13, 6.09, 0.54], [4.36, 14.13, 8.86], [3.28, 12.11, 0.7], [9.18, 8.68, 10.85], [9.93, 1.36, 9.64], [4.59, 1.17, 12.29], [12.1, 13.0, 11.07], [13.72, 0.76, 6.26], [10.29, 8.05, 4.71], [12.23, 6.6, 12.45], [10.75, 6.9, 8.67], [14.28, 3.69, 11.12], [11.67, 4.75, 8.57], [10.74, 2.64, 0.24], [1.74, 10.34, 0.91], [0.25, 1.52, 8.34], [7.14, 10.41, 13.57], [11.17, 11.71, 5.63], [2.99, 3.75, 1.72], [12.13, 2.29, 2.87], [13.64, 11.81, 12.37], [5.55, 6.76, 9.53], [12.82, 5.96, 4.09], [10.01, 2.73, 6.18], [1.45, 13.21, 3.57], [0.03, 6.07, 11.78], [13.97, 10.11, 4.63], [8.54, 1.9, 7.79], [10.93, 9.52, 14.16], [8.58, 12.29, 10.45], [0.16, 2.27, 14.19], [13.72, 4.82, 7.47], [9.48, 13.18, 6.36], [8.35, 6.73, 11.85], [12.58, 10.22, 8.87], [2.37, 4.5, 5.57], [0.77, 13.93, 9.69], [6.91, 13.83, 11.27], [10.06, 3.88, 12.4], [3.76, 12.43, 12.73], [9.28, 11.71, 2.37], [5.88, 0.39, 5.61], [4.01, 8.86, 12.34], [5.31, 3.15, 11.17], [4.59, 1.53, 7.25], [2.41, 7.62, 9.27], [11.38, 10.99, 1.64], [5.44, 10.58, 9.9], [2.43, 12.84, 8.46], [12.88, 11.92, 7.27], [0.71, 6.81, 3.43], [1.94, 3.95, 9.93], [5.3, 6.35, 3.58], [3.87, 5.19, 7.27], [8.21, 8.39, 3.68], [4.9, 8.93, 6.29], [8.46, 1.09, 3.1], [6.42, 11.71, 4.34], [1.98, 9.04, 11.17], [9.31, 4.94, 2.98], [1.25, 0.2, 14.26]]}}, "density": {"method": "The volume that VASP's r²SCAN+rVV10 gave after the learned potential's quench.", "known_error": "It was about 4% under the measured density in 32 chalcogenide glasses and films.", "g_per_cm3": 4.3}, "thermal_conductivity": {"method": "Calculated by the harmonic theory of Allen and Feldman, in r²SCAN+rVV10 without spin, by our plane-wave PAW DFT code. That relaxed the cell's atoms again at its volume, to 0.003 eV/Å, and found its force constants by perturbation theory, at 420 eV and Γ. They were interpolated to 4×4×4 wavevectors. The long-ranged forces of the Born charges are left out in this cell, where the filled and empty levels at that k-point, which may be a defect's, lie within 0.5 eV, and the levels there are smeared by 0.05 eV. A mode's diffusivity sums its couplings to the others by the heat flux, and we gave that sum's delta function a Gaussian's standard deviation of 0.37 meV, which is four spacings of the lower half of the modes. The modes have Bose–Einstein statistics, and the structure is frozen at every temperature. Anharmonicity, the long free paths of sound waves, any electrons' heat and a film's interfaces are left out.", "known_error": "It usually reads low, and it failed its check on changes. For about 35 chalcogenide glasses and films at room temperature, it gave a median of about 0.75 of the measured value, and 0.6 to 1.15 for eight in ten. Most bulk selenides read about 0.7, as did Ge₂Sb₂Te₅, the best-measured film, while one laboratory's films and two Te-rich glasses mostly read high. It followed the changes among bulk Ge–Ga–Se glasses, but among like tellurides it did worse than assuming none. Other temperatures are unchecked, and many such glasses soften or crystallise below 600 K.", "at_300_k_w_per_m_k": 0.146, "along_x_y_and_z_at_300_k_w_per_m_k": [0.137, 0.164, 0.139], "by_temperature_w_per_m_k": {"100 K": 0.134, "150 K": 0.141, "200 K": 0.144, "250 K": 0.146, "300 K": 0.146, "400 K": 0.147, "500 K": 0.148, "600 K": 0.148}}, "run_times": ["r²SCAN+rVV10 relaxation, perturbation theory and Allen–Feldman sums in our DFT code (97 atoms): 3,273 s on 16 vCPUs (AMD EPYC)."]}